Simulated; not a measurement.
{"formula": "Zn4Ta2O9", "space_group": "Pbcn", "property": "spin–orbit splittings at the band edges", "method": {"name": "r²SCAN with spin–orbit coupling", "program": "dft", "known_error": "In our tests on 11 semiconductors with no atom heavier than tellurium, r²SCAN's split-off energies were typically 5% under the measured ones (in Carrier and Wei, arXiv:cond-mat/0403409), while its gaps are usually too narrow, and its spin splittings have had only one test against measurement (Sakano et al., arXiv:1205.3005)."}, "notes": ["The bands, and so the gap, were made self-consistent with spin–orbit coupling, with no atom moved.", "The crystal has an inversion, which with time reversal keeps every level twofold, so no band's spins are split.", "Coordinates of k are in the reciprocal axes of the conventional cell.", "The remaining notes are on the crystal's structure and ground state.", "In a wide-gap oxide of Ti, V, Nb, Ta, Mo or W, the gap in r²SCAN is typically 0 to 15% below the measured edge of absorption, by our tests."], "structure": {"cell": {"a": 8.936, "b": 5.156, "c": 14.336}, "sites": [["Zn", "8d", 0.163, 0.0037, 0.0016], ["Zn", "8d", 0.1647, 0.003, 0.8001], ["Ta", "8d", 0.0191, 0.4988, 0.1422], ["O", "4c", 0, 0.7823, 0.25], ["O", "8d", 0.0069, 0.1702, 0.4147], ["O", "8d", 0.1437, 0.3547, 0.2496], ["O", "8d", 0.1603, 0.3255, 0.9038], ["O", "8d", 0.1675, 0.3413, 0.5733]], "relaxed_in": "r²SCAN", "starting_structure": "a calculated one from the Alexandria database"}, "values": {"r²SCAN_gap_without_the_coupling_eV": 3.82, "r²SCAN_gap_with_the_coupling_eV": 3.81, "valence_top_at": "near k = (0, 0.33, 0)", "conduction_bottom_at": "Γ", "valence_spin_splitting_meV": 0, "valence_spin_splitting_coefficient_α_eV_Å": 0, "conduction_spin_splitting_meV": 0, "conduction_spin_splitting_coefficient_α_eV_Å": 0}, "ground_state": {"method": "r²SCAN", "program": "dft", "energy_above_hull_meV_per_atom": 34, "magnetic_order": "none"}, "notes_on_the_results": {"notes": ["Without the coupling, neither edge is a threefold level that lies clear of the other bands, so no split-off energy is given."]}, "run_times": {"this_property": ["r²SCAN+SOC single point with band energies (60 atoms, 16 k-points, with a search for the band edges over many further k-points): 78 s on 16 vCPUs (Intel Xeon)."]}}